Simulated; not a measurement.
{"material": "AgTaO₃/Sr₀.₅Ca₀.₅Hf₀.₅Sn₀.₅O₃ on AgTaO₃(001)", "family": "junctions of perovskite oxides", "design": {"substrate": "AgTaO3", "face": "001", "first": "AgTaO3", "second": "Sr0.5Ca0.5Hf0.5Sn0.5O3"}, "junction": "AgTaO₃/Sr₀.₅Ca₀.₅Hf₀.₅Sn₀.₅O₃ on AgTaO₃(001)", "structure": "perovskite", "substrate": "AgTaO₃", "face": "(001)", "method": {"program": "dft", "version": "0.2.0 for most permittivities and relaxations of superlattices", "settings": "PAW at 520 eV. Each layer is relaxed in r²SCAN as a strained bulk crystal. Its band edges are those of a dielectric-dependent hybrid, which is PBE0 with its share of exact exchange set once to the inverse of the layer's electronic permittivity in r²SCAN. r²SCAN adds the shifts from a finer k-mesh and from spin–orbit coupling. The potentials at the atoms of an r²SCAN superlattice line up the two layers, whose middles are held while the interfaces relax, and the barriers are the mean of its two interfaces'."}, "check_against_measurements": {"summary": "The barrier for holes was compared with five measured junctions (Schafranek et al., 2011; Treske et al., 2015; Baniecki et al., 2017; Kim et al., 2019; Hoffmann et al., 2026), which are too few for a verdict. Two of the five are photoemission values that their authors think 0.3 and 0.4 eV too small, and two more junctions were left out since laboratories disagree. Its mean error was 0.58 eV in a value, more than the measured values' mean size of 0.34 eV, and 0.43 eV in a change between two junctions, which beats predicting no change (0.73 eV) only through one of the five. Two barriers calculated as 1.1 eV were measured as 0.16 and 0.30 eV, and one calculated as −0.54 eV as 0.15 eV. HSE06, which hadn't been chosen beforehand, did better on the same five, with 0.37 eV in a value and 0.16 eV in a change. The barrier for electrons did worse than predicting no change, with a mean error of 1.2 eV on six junctions, whose values were derived from valence offsets and gaps, or from tunnelling fits that their authors call underestimates (Kim et al., 2017 and 2019; Cho et al., 2021). Alloys and the gaps are unchecked.", "properties": {"barrier for holes": {"bar": "missed, with too few cases, an error in a change of 0.43 eV, against a bar of 0.35 and 0.73 for predicting no change, and an error in a value of 0.58 eV, against a bar of 0.17", "least_change_taken_as_resolved": "0.75 eV"}}, "failed": {"barrier for electrons": "an error in a change of 0.83 eV, against a bar of 0.13 and 0.27 for predicting no change"}}, "warnings": "An alloy is one small ordered cell, the interfaces are undoped, and the atoms don't vibrate. Whether a layer could be grown, or would relax its strain, separate or take another structure, is untested. Each bulk layer keeps a centre of inversion, so a ferroelectric is calculated unpolarised. The superlattice's free planes can polarise. In five junctions with a titanate, barring their moves in the plane changed the r²SCAN line-up by up to 0.05 eV. Relaxed in the DFT code's r²SCAN, eleven alloys' lattice constants lay from 0.1% below to 0.8% above the interpolated ones, so an alloy's strains can be out by that much. Two B cations in equal amounts are in rock-salt order, whose gap may be far from a random alloy's. The layers share an AO plane at one interface and a BO₂ plane at the other, and the barriers are the mean of the two. Those planes leave no charge even where the cations' valences differ, so any electron gas is left out.", "definitions": "The barrier for electrons is the second layer's conduction edge less the first's, and that for holes is the first's valence edge less the second's. Of the four methods, the last is the result, and the only one that the check against measurements speaks of. The substrate only sets the lattice in the plane. Strain is positive under tension, against a lattice that in an alloy is interpolated linearly between calculated ones.", "barriers_from_the_first_layer_into_the_second_eV": {"r²SCAN": {"electrons": 2.224, "holes": 0.654}, "HSE06": {"electrons": 2.218, "holes": 0.604}, "dielectric-dependent hybrid": {"electrons": 2.447, "holes": 1.147}, "that hybrid with spin–orbit coupling": {"electrons": 2.461, "holes": 1.238}}, "calculated_alignment": "straddling (type I)", "layers": [{"material": "AgTaO₃", "is_an_ordered_model_of_an_alloy": false, "strains_along_the_cell_vectors_in_the_plane_percent": [0.0, 0.0], "principal_strains_in_the_plane_percent": [0.0, 0.0], "strain_along_the_growth_percent": 0.07, "mean_bonds_A": {"Ta–O": 1.99}, "mean_B_O_B_angles_degrees": {"in the plane": 161.3, "across the plane": 162.3}, "electronic_permittivity_r2scan": 5.93, "share_of_exact_exchange": 0.169, "orbitals_of_the_edges_r2scan": {"valence": {"O 2p": 0.436, "Ag 4d": 0.559}, "conduction": {"Ta 5d": 1.0}}, "gap_eV": {"r²SCAN": 2.314, "HSE06": 3.42, "dielectric-dependent hybrid": 3.431, "that hybrid with spin–orbit coupling": 3.324}, "structure_before_relaxing_A": {"symbols": ["O", "O", "O", "O", "O", "O", "O", "O", "O", "O", "O", "O", "Ta", "Ta", "Ta", "Ta", "Ag", "Ag", "Ag", "Ag"], "cell": [[5.554, 0.0, 0.0], [0.0, 5.554, 0.0], [0.0, 0.0, 7.854]], "positions": [[1.24965, 1.52735, -0.196364], [4.02665, 1.24965, 0.196364], [1.52735, 4.30435, -0.196364], [4.30435, 4.02665, 0.196364], [0.277681, 0.0, 1.9635], [2.499319, 2.777, 1.9635], [1.52735, 1.24965, 4.123364], [4.30435, 1.52735, 3.730636], [1.24965, 4.02665, 4.123364], [4.02665, 4.30435, 3.730636], [-0.277681, 0.0, 5.8905], [3.054681, 2.777, 5.8905], [0.0, 0.0, 0.0], [2.777, 2.777, 0.0], [0.0, 0.0, 3.927], [2.777, 2.777, 3.927], [2.777, 0.0, 1.9635], [0.0, 2.777, 1.9635], [2.777, 0.0, 5.8905], [0.0, 2.777, 5.8905]]}, "structure_after_relaxing_A": {"symbols": ["O", "O", "O", "O", "O", "O", "O", "O", "O", "O", "O", "O", "Ta", "Ta", "Ta", "Ta", "Ag", "Ag", "Ag", "Ag"], "cell": [[5.554, 0.0, 0.0], [0.0, 5.554, 0.0], [0.0, 0.131086, 7.859649]], "positions": [[1.218605, 1.688135, 7.64296], [3.995605, 1.219952, 0.21669], [1.558395, 4.465135, 7.64296], [4.335395, 3.996952, 0.21669], [0.306145, 0.032772, 1.964912], [2.470855, 2.809772, 1.964912], [1.558395, 1.285495, 4.146514], [4.335395, 1.622592, 3.713135], [1.218605, 4.062495, 4.146514], [3.995605, 4.399592, 3.713135], [5.247855, 0.098315, 5.894737], [3.083145, 2.875315, 5.894737], [0.0, -0.0, 0.0], [2.777, 2.777, -0.0], [0.0, 0.065543, 3.929825], [2.777, 2.842543, 3.929825], [2.769594, 0.032772, 1.964912], [0.007406, 2.809772, 1.964912], [2.784406, 0.098315, 5.894737], [-0.007406, 2.875315, 5.894737]]}}, {"material": "Sr₀.₅Ca₀.₅Hf₀.₅Sn₀.₅O₃", "is_an_ordered_model_of_an_alloy": true, "strains_along_the_cell_vectors_in_the_plane_percent": [-2.29, -2.29], "principal_strains_in_the_plane_percent": [-2.29, -2.29], "strain_along_the_growth_percent": 2.07, "mean_bonds_A": {"Hf–O": 2.062, "Sn–O": 2.048}, "mean_B_O_B_angles_degrees": {"in the plane": 150.0, "across the plane": 156.3}, "electronic_permittivity_r2scan": 3.93, "share_of_exact_exchange": 0.254, "orbitals_of_the_edges_r2scan": {"valence": {"O 2p": 0.99}, "conduction": {"O 2s": 0.106, "O 2p": 0.103, "Hf 6s": 0.019, "Hf 5d": 0.433, "Sn 5s": 0.338}}, "gap_eV": {"r²SCAN": 5.192, "HSE06": 6.242, "dielectric-dependent hybrid": 7.025, "that hybrid with spin–orbit coupling": 7.022}, "structure_before_relaxing_A": {"symbols": ["O", "O", "O", "O", "O", "O", "O", "O", "O", "O", "O", "O", "Hf", "Sn", "Sn", "Hf", "Sr", "Ca", "Sr", "Ca"], "cell": [[5.554, 0.0, 0.0], [0.0, 5.554, 0.0], [0.0, 0.0, 8.151376]], "positions": [[1.24965, 1.52735, -0.203769], [4.02665, 1.24965, 0.203769], [1.52735, 4.30435, -0.203769], [4.30435, 4.02665, 0.203769], [0.277721, 0.0, 2.037844], [2.499279, 2.777, 2.037844], [1.24965, 1.52735, 4.279457], [4.02665, 1.24965, 3.871919], [1.52735, 4.30435, 4.279457], [4.30435, 4.02665, 3.871919], [-0.277721, 0.0, 6.113532], [3.054721, 2.777, 6.113532], [0.0, 0.0, 0.0], [2.777, 2.777, 0.0], [0.0, 0.0, 4.075688], [2.777, 2.777, 4.075688], [2.777, 0.0, 2.037844], [0.0, 2.777, 2.037844], [2.777, 0.0, 6.113532], [0.0, 2.777, 6.113532]]}, "structure_after_relaxing_A": {"symbols": ["O", "O", "O", "O", "O", "O", "O", "O", "O", "O", "O", "O", "Hf", "Sn", "Sn", "Hf", "Sr", "Ca", "Sr", "Ca"], "cell": [[5.554, 0.0, 0.0], [0.0, 5.554, 0.0], [-0.002129, 0.000635, 8.205124]], "positions": [[1.091145, 1.697765, 7.791809], [3.859815, 1.101207, 0.193977], [1.692056, 4.453428, 8.011146], [4.460726, 3.85687, 0.413315], [0.332532, 0.249319, 2.051108], [2.332356, 2.753179, 2.05144], [1.075189, 1.685429, 4.505832], [3.8777, 1.088643, 3.898388], [1.674171, 4.465993, 4.306736], [4.476681, 3.869207, 3.699292], [5.219339, -0.248684, 6.154016], [3.219514, 2.801457, 6.153684], [-0.0, -0.0, 0.0], [2.777, 2.777, 0.0], [-0.001065, 0.000318, 4.102562], [2.775935, 2.777318, 4.102562], [2.820893, -0.172881, 2.047476], [0.002663, 2.59925, 2.058644], [2.730977, 0.173516, 6.157648], [-0.004792, 2.955386, 6.14648]]}}], "superlattice": {"thicknesses_A": {"AgTaO₃": 21.6, "Sr₀.₅Ca₀.₅Hf₀.₅Sn₀.₅O₃": 26.7}, "atoms_held": [1, 3, 6, 8, 11, 14, 17, 20, 23, 26, 29, 31, 34, 36, 39, 42, 45, 48, 51, 53, 56, 59, 63, 66, 70, 73, 76, 79, 82, 85, 89, 92, 95, 98, 102, 105, 108, 111, 115, 118], "structure_before_relaxing_A": {"symbols": ["O", "O", "O", "O", "O", "O", "O", "O", "O", "O", "O", "O", "O", "O", "O", "O", "O", "O", "O", "O", "O", "O", "O", "O", "O", "O", "O", "O", "O", "O", "O", "O", "O", "Ta", "Ta", "Ta", "Ta", "Ta", "Ta", "Ta", "Ta", "Ta", "Ta", "Ta", "Ag", "Ag", "Ag", "Ag", "Ag", "Ag", "Ag", "Ag", "Ag", "Ag", "Ag", "O", "O", "O", "O", "O", "O", "O", "O", "O", "O", "O", "O", "O", "O", "O", "O", "O", "O", "O", "O", "O", "O", "O", "O", "O", "O", "O", "O", "O", "O", "O", "O", "O", "O", "O", "O", "O", "O", "O", "Hf", "Hf", "Hf", "Sn", "Sn", "Sn", "Sn", "Sn", "Sn", "Sn", "Hf", "Hf", "Hf", "Sr", "Sr", "Sr", "Ca", "Ca", "Ca", "Sr", "Sr", "Sr", "Sr", "Ca", "Ca", "Ca"], "cell": [[5.554, 0.0, 0.0], [0.0, 5.554, 0.0], [-0.006919, 0.36255, 48.280688]], "positions": [[1.211686, 1.919599, 48.063999], [1.218605, 1.688135, 7.64296], [1.218605, 1.819221, 15.502609], [3.995605, 1.351038, 8.076339], [3.995605, 1.482124, 15.935988], [1.551476, 4.696599, 48.063999], [1.558395, 4.465135, 7.64296], [1.558395, 4.596221, 15.502609], [4.335395, 4.128038, 8.076339], [4.335395, 4.259124, 15.935988], [0.306145, 0.032772, 1.964912], [0.306145, 0.163858, 9.824561], [0.306145, 0.294944, 17.68421], [2.470855, 2.809772, 1.964912], [2.470855, 2.940858, 9.824561], [2.470855, 3.071944, 17.68421], [1.558395, 1.285495, 4.146514], [1.558395, 1.416581, 12.006163], [1.558395, 1.547667, 19.865812], [4.335395, 1.622592, 3.713135], [4.335395, 1.753678, 11.572784], [4.335395, 1.884764, 19.432433], [1.218605, 4.062495, 4.146514], [1.218605, 4.193581, 12.006163], [1.218605, 4.324667, 19.865812], [3.995605, 4.399592, 3.713135], [3.995605, 4.530678, 11.572784], [3.995605, 4.661764, 19.432433], [5.247855, 0.098315, 5.894737], [5.247855, 0.229401, 13.754386], [3.083145, 2.875315, 5.894737], [3.083145, 3.006401, 13.754386], [3.083145, 3.137487, 21.614035], [0.0, -0.0, -0.0], [0.0, 0.131086, 7.859649], [0.0, 0.262172, 15.719298], [2.777, 2.908086, 7.859649], [2.777, 3.039172, 15.719298], [0.0, 0.065543, 3.929825], [0.0, 0.196629, 11.789474], [0.0, 0.327715, 19.649123], [2.777, 2.842543, 3.929825], [2.777, 2.973629, 11.789474], [2.777, 3.104715, 19.649123], [2.769594, 0.032772, 1.964912], [2.769594, 0.163858, 9.824561], [2.769594, 0.294944, 17.68421], [0.007406, 2.809772, 1.964912], [0.007406, 2.940858, 9.824561], [0.007406, 3.071944, 17.68421], [2.784406, 0.098315, 5.894737], [2.784406, 0.229401, 13.754386], [5.546594, 2.875315, 5.894737], [5.546594, 3.006401, 13.754386], [5.546594, 3.137487, 21.614035], [1.092742, 2.057775, 23.252001], [1.090613, 2.05841, 31.457125], [1.088484, 2.059045, 39.662249], [3.859283, 1.461852, 23.859293], [3.857154, 1.462487, 32.064417], [3.855025, 1.463122, 40.269541], [3.859815, 1.101207, 0.193977], [1.693653, 4.813438, 23.471338], [1.691524, 4.814073, 31.676462], [1.689395, 4.814708, 39.881586], [4.460194, 4.217515, 24.078631], [4.458065, 4.21815, 32.283755], [4.455936, 4.218785, 40.488879], [4.460726, 3.85687, 0.413315], [0.332, 0.609964, 25.716424], [0.329871, 0.610599, 33.921548], [0.327742, 0.611234, 42.126672], [2.331824, 3.113824, 25.716756], [2.329695, 3.114459, 33.92188], [2.327566, 3.115094, 42.127004], [1.074657, 2.046074, 28.171148], [1.072528, 2.046709, 36.376272], [1.070399, 2.047344, 44.581396], [3.877168, 1.449288, 27.563704], [3.875039, 1.449923, 35.768828], [3.87291, 1.450558, 43.973952], [1.673639, 4.826638, 27.972052], [1.67151, 4.827273, 36.177176], [1.669381, 4.827908, 44.3823], [4.476149, 4.229852, 27.364608], [4.47402, 4.230487, 35.569732], [4.471891, 4.231122, 43.774856], [5.220936, 5.665326, 21.614208], [5.218807, 5.665961, 29.819332], [5.216678, 5.666596, 38.024456], [5.214549, 5.667231, 46.22958], [3.218982, 3.162102, 29.819], [3.216853, 3.162737, 38.024124], [3.214724, 3.163372, 46.229248], [-0.000532, 0.360645, 23.665316], [-0.002661, 0.36128, 31.87044], [-0.00479, 0.361915, 40.075564], [2.776468, 3.137645, 23.665316], [2.774339, 3.13828, 31.87044], [2.77221, 3.138915, 40.075564], [2.777, 2.777, 0.0], [-0.001597, 0.360963, 27.767878], [-0.003726, 0.361598, 35.973002], [-0.005855, 0.362233, 44.178126], [2.775403, 3.137963, 27.767878], [2.773274, 3.138598, 35.973002], [2.771145, 3.139233, 44.178126], [2.820361, 5.741764, 25.712792], [2.818232, 5.742399, 33.917916], [2.816103, 5.743034, 42.12304], [0.002131, 2.959895, 25.72396], [2e-06, 2.96053, 33.929084], [-0.002127, 2.961165, 42.134208], [2.732574, 0.533526, 21.61784], [2.730445, 0.534161, 29.822964], [2.728316, 0.534796, 38.028088], [2.726187, 0.535431, 46.233212], [5.548676, 3.316031, 29.811796], [5.546547, 3.316666, 38.01692], [5.544418, 3.317301, 46.222044]]}, "structure_after_relaxing_A": {"symbols": ["O", "O", "O", "O", "O", "O", "O", "O", "O", "O", "O", "O", "O", "O", "O", "O", "O", "O", "O", "O", "O", "O", "O", "O", "O", "O", "O", "O", "O", "O", "O", "O", "O", "Ta", "Ta", "Ta", "Ta", "Ta", "Ta", "Ta", "Ta", "Ta", "Ta", "Ta", "Ag", "Ag", "Ag", "Ag", "Ag", "Ag", "Ag", "Ag", "Ag", "Ag", "Ag", "O", "O", "O", "O", "O", "O", "O", "O", "O", "O", "O", "O", "O", "O", "O", "O", "O", "O", "O", "O", "O", "O", "O", "O", "O", "O", "O", "O", "O", "O", "O", "O", "O", "O", "O", "O", "O", "O", "O", "Hf", "Hf", "Hf", "Sn", "Sn", "Sn", "Sn", "Sn", "Sn", "Sn", "Hf", "Hf", "Hf", "Sr", "Sr", "Sr", "Ca", "Ca", "Ca", "Sr", "Sr", "Sr", "Sr", "Ca", "Ca", "Ca"], "cell": [[5.554, 0.0, 0.0], [0.0, 5.554, 0.0], [-0.006919, 0.36255, 48.280688]], "positions": [[1.143381, 1.898994, 47.832863], [1.218605, 1.688135, 7.64296], [1.219611, 1.82551, 15.499134], [3.995605, 1.351038, 8.076339], [4.001277, 1.49195, 15.93257], [1.522894, 4.690088, 47.91649], [1.558395, 4.465135, 7.64296], [1.561379, 4.602593, 15.492204], [4.335395, 4.128038, 8.076339], [4.339352, 4.262968, 15.936367], [0.351571, 0.077415, 1.943924], [0.306145, 0.163858, 9.824561], [0.310649, 0.29985, 17.672703], [2.419504, 2.768404, 1.991272], [2.470855, 2.940858, 9.824561], [2.465886, 3.085902, 17.675821], [1.560784, 1.285853, 4.17925], [1.558395, 1.416581, 12.006163], [1.517001, 1.622374, 19.864707], [4.343171, 1.611582, 3.718544], [4.335395, 1.753678, 11.572784], [4.294996, 1.892338, 19.464931], [1.237578, 4.077749, 4.148037], [1.218605, 4.193581, 12.006163], [1.269662, 4.420259, 19.87787], [4.026332, 4.386475, 3.685508], [3.995605, 4.530678, 11.572784], [3.960777, 4.729575, 19.422267], [5.242544, 0.088802, 5.893852], [5.247855, 0.229401, 13.754386], [3.08748, 2.883932, 5.894947], [3.083145, 3.006401, 13.754386], [3.106709, 3.187711, 21.581535], [0.000136, -0.006258, 0.015878], [0.0, 0.131086, 7.859649], [0.001574, 0.266088, 15.711725], [2.777, 2.908086, 7.859649], [2.777487, 3.045137, 15.715036], [0.014256, 0.067541, 3.944055], [0.0, 0.196629, 11.789474], [-0.016352, 0.372875, 19.639441], [2.782215, 2.839152, 3.908985], [2.777, 2.973629, 11.789474], [2.761746, 3.164566, 19.649182], [2.78449, 0.014959, 1.970458], [2.769594, 0.163858, 9.824561], [2.756133, 0.31724, 17.640931], [0.002406, 2.787087, 1.962027], [0.007406, 2.940858, 9.824561], [0.00328, 3.083775, 17.689337], [2.788637, 0.093835, 5.896982], [2.784406, 0.229401, 13.754386], [5.545371, 2.875983, 5.890069], [5.546594, 3.006401, 13.754386], [5.528846, 3.193331, 21.742078], [1.127821, 2.010602, 23.342413], [1.090613, 2.05841, 31.457125], [1.086278, 2.060156, 39.667315], [3.859256, 1.448065, 23.832856], [3.857154, 1.462487, 32.064417], [3.851508, 1.462872, 40.273483], [3.922212, 1.05921, 0.126222], [1.715332, 4.817749, 23.547066], [1.691524, 4.814073, 31.676462], [1.687726, 4.815877, 39.885658], [4.412941, 4.241311, 24.133832], [4.458065, 4.21815, 32.283755], [4.453095, 4.220084, 40.499856], [4.470994, 3.890815, 0.17353], [0.309698, 0.603543, 25.729256], [0.329871, 0.610599, 33.921548], [0.32429, 0.611554, 42.133856], [2.339037, 3.083905, 25.743523], [2.329695, 3.114459, 33.92188], [2.325924, 3.119794, 42.134674], [1.077507, 2.037199, 28.182901], [1.072528, 2.046709, 36.376272], [1.055742, 2.059134, 44.586063], [3.877666, 1.441729, 27.590322], [3.875039, 1.449923, 35.768828], [3.862931, 1.448224, 43.969696], [1.674989, 4.822414, 27.975618], [1.67151, 4.827273, 36.177176], [1.652923, 4.823406, 44.39904], [4.482981, 4.218382, 27.381455], [4.47402, 4.230487, 35.569732], [4.461664, 4.243636, 43.812501], [5.276847, 5.817684, 21.573889], [5.219407, 5.660103, 29.827504], [5.216678, 5.666596, 38.024456], [5.214208, 5.728104, 46.266971], [3.220334, 3.163214, 29.828964], [3.216853, 3.162737, 38.024124], [3.205118, 3.124449, 46.23489], [0.006225, 0.33208, 23.69103], [-0.002661, 0.36128, 31.87044], [-0.007033, 0.363548, 40.077646], [2.771576, 3.120626, 23.696366], [2.774339, 3.13828, 31.87044], [2.770585, 3.139547, 40.077351], [2.778757, 2.769699, -0.007132], [-0.002579, 0.354417, 27.781283], [-0.003726, 0.361598, 35.973002], [-0.008448, 0.375291, 44.187568], [2.778528, 3.133308, 27.780776], [2.773274, 3.138598, 35.973002], [2.762977, 3.134401, 44.186551], [2.820009, 5.750237, 25.729346], [2.818232, 5.742399, 33.917916], [2.811482, 5.74004, 42.123988], [0.010183, 2.953036, 25.731563], [2e-06, 2.96053, 33.929084], [-0.008497, 2.967335, 42.152843], [2.75826, 0.415843, 21.67281], [2.730933, 0.531772, 29.827458], [2.728316, 0.534796, 38.028088], [2.736651, 0.509496, 46.232347], [5.547757, 3.31239, 29.813132], [5.546547, 3.316666, 38.01692], [5.55733, 3.345234, 46.276315]]}}, "run_times": ["r²SCAN relaxation of a strained layer in the DFT code, 4 runs (20 atoms): 20 to 164 s each on 16 vCPUs (AMD EPYC, Intel Xeon).", "r²SCAN bands and permittivity of a strained layer in the DFT code, 2 runs (20 atoms): 118 to 178 s each on 16 vCPUs (AMD EPYC, Intel Xeon).", "r²SCAN, HSE06, dielectric-dependent hybrid and spin–orbit levels of a strained layer in the DFT code, 2 runs (20 atoms): 158 to 236 s each on 16 vCPUs (AMD EPYC).", "r²SCAN relaxation of the superlattice (120 atoms): 252 s on 16 vCPUs (AMD EPYC)."]}